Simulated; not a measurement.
{"property": "capture of carriers at a defect's level", "host": "silicon", "formula": "Si", "space_group": "Fd-3m", "defect": "Sc on a site of Si", "symbol": "Sc_Si", "level": "(+1/0)", "method": "Every value is calculated by DFT, and not measured, in our plane-wave PAW DFT code. Each is under its method's name: the screened hybrid HSE06; DD-r²SCAN, which is r²SCAN with a share of 1/ε∞ = 0.089 of unscreened exact exchange; the middle-range hybrid HISS; or plain r²SCAN, whose gap is too narrow. The cell has 216 sites, on r²SCAN's lattice, with a shifted 2×2×2 k-mesh and smooth cutoffs centred on 300 eV (HSE06 and HISS) and 330 eV (DD-r²SCAN and r²SCAN). Each charge's start came from a search of many sites, shapes and spins in r²SCAN and HSE06. HSE06 relaxed those starts. To find two states that a downhill path joins, one charge's structure is then given the other charge and relaxed. Each method relaxed both states at those spins, and followed each along the line through the minima, with closed shells kept unpolarised. Lower electronic states were searched for at both minima's structures, and not at the other points. The points take a looser SCF tolerance than the default, which moved a test's energy by under 0.2 meV. Where the carrier leaves its orbital on the defect, the difference of the two curves is extended as a straight line. Levels have Kumagai and Oba's correction (Phys. Rev. B 89, 195205), and count from that method's own band edges. Cross-sections follow Alkauskas, Yan and Van de Walle (Phys. Rev. B 90, 075202), on each method's anharmonic curves. All take HSE06's electron–phonon coupling with the bands within 26 meV of the edge, uncorrected for the cell's charge, and a point charge's Sommerfeld factor at HSE06's harmonic mean mass. That analysis is by our own code. There is no spin–orbit coupling, dispersion term, vibrational entropy or narrowing of the gap by vibrations.", "lab_check": {"result": "This kind missed most of the marks that were set before it was compared with measurements. Only its levels passed. The figures are HSE06's, mostly for Si, Ge and GaN, and no gate oxide or silicon nitride was checked.", "levels": "Passed in HSE06 and DD-r²SCAN, and missed in the other two. 55 of 57 were found, and missed by 0.13 eV on average (10% of the gap), and by up to 0.67. DD-r²SCAN's missed by 0.13, HISS's by 0.18 and r²SCAN's by 0.28. Differences within a host missed by 0.14 eV, which is 90% of their mean size, though those over 0.2 eV had the right sign in 93% of pairs. The only three in oxides (Ga₂O₃ and ZnO) were all about 0.4 eV too shallow (34 to 71% of their depth). HSE06's gaps of GaN and AlN are 8% too narrow, and the other hybrids' 5 to 16% too wide. Oxides' gaps may be further off.", "relaxation_energies": "Missed. 20 were too large by 0.17 eV on average (53% of the measured mean), as an offset and not a factor, and the other hybrids' were larger still. In GaN about 0.07 eV of that comes from how the measured ones are defined. Changes within a host were good to 28%, and those over 0.1 eV had the right sign in 96% of pairs. Ten phonon energies were 37% too low, largely as they leave out the ions beyond the cell.", "light": "Missed. All 16 energies were too low, by 0.45 eV on average (17%; DD-r²SCAN's missed by 12% and HISS's by 11%) and by up to 1.3 in ZnO, though changes over 0.2 eV within a host all had the right sign. Ten widths in GaN were within 11% on average, but their order was unreliable.", "cross_sections": "Missed badly. 30 of 44 got a value. The 16 that release under three times their relaxation energy were off by a median factor of 10, and by up to 10⁵. The other 14 were off by a median factor of about 6,000, and by up to 10¹⁰ or more, nearly all too low, as were all 7 at attractive centres.", "barriers": "Missed. The cross-sections' own had a value for only 11, which missed by 0.02 eV on average, or as much as their size. Of the 16 classical barriers on the curves, 8 were under 0.1 eV, and the rest were 0.12 to 2.3 eV. So a high barrier or a small cross-section here doesn't show that the real capture is slow."}, "known_error": "A random sample, of 69 levels of 25 defects, was repeated in HSE06 in a cell about twice as large, at one k-point. In gaps over 2 eV the levels moved by 0.3% of the gap on average, the relaxation energies by 1.5% of their mean and the barriers by 5% of theirs. In narrower gaps those were 1.3%, 7% and 27%, the last mostly in a few cases. Cross-sections typically moved under twofold, but at worst by over 10⁵ (in Ge). By the later, fuller set of those repeats, about one in nine distances between the minima, and one in seven Huang–Rhys factors, moved by 10% or more. Searching 26 crossings in all coordinates changed their barriers by about 20% of their mean, and lowered 5 by over 0.1 eV. In a small cell, VASP's HSE06 repeated 172 sums of the two relaxation energies to 0.3% of their mean in the wider gaps, and to 0.5% in the narrower. In one more it ended in another electronic state, and was 55% higher. A barrier that rests on an extended curve is rough. Searching 47 defects again, with three times the random moves, found a state that was over 0.1 eV lower at 5 of their 154 stable charges (3%), all in oxides.", "definitions": "Q is the mass-weighted distance along the straight line from the higher charge's minimum (x = 0) to the lower's (x = 1). A charge's relaxation energy is its energy at the other's structure above its own minimum. Its phonon energy is from the cell's curvature along Q about that minimum, and its Huang–Rhys factor counts the phonons in its relaxation. A barrier on the curves is the least classical energy at which the two states meet, with the carrier at its band's edge. Tunnelling or a crossing off the line can make a real activation energy far lower, and a repulsive centre's field adds to it. Marcus's is (released − λ)²/4λ, for the mean relaxation energy λ, where the two are within twofold. A capture is inverted if it releases more than the final charge's relaxation energy. Light's energies are vertical ones, between the level and that band's edge. They're given where they lie in the gap and both charges keep the carrier on the defect, and don't show that it glows. A width is at half height, for a Gaussian. It takes one vibration along the line for all those in the cell, and so is narrower than they would give wherever soft and stiff ones both take part. A cross-section is for direct capture by many phonons alone, into one final structure, and is the coefficient over √(3kT/m), with the density-of-states mass. It leaves out capture through excited or hydrogen-like states, other vibrations, Auger capture and light, so a real one can be far larger. The carrier is taken to be in its band, though many oxides trap holes by themselves. A host's atom between the sites, with an empty site beside it, has sometimes just swung aside by about 1 Å, with its bonds whole. A small v is a vacancy.", "notes_with_values_in_HSE06_unless_they_name_another_method": ["Some of these results are doubtful; see the notes after them."], "band_gap_eV": {"HSE06": 1.14, "DD-r²SCAN": 1.15, "HISS": 1.42, "r²SCAN": 0.77}, "level_above_valence_band_eV": {"HSE06": -0.04, "DD-r²SCAN": -0.04, "HISS": 0.05, "r²SCAN": -0.1}, "distance_between_the_minima_u½Å": {"HSE06": 5.53, "DD-r²SCAN": 5.37, "HISS": 3.34, "r²SCAN": 5.26}, "longest_move_of_an_atom_Å": {"HSE06": 0.6, "DD-r²SCAN": 0.59, "HISS": 0.38, "r²SCAN": 0.58}, "states": [{"charge": 1, "net_spin_μB": 0, "structure_in_HSE06": "One Sc lies 0.75 Å from a 4-fold site of Si, with 4 Si at 2.59 to 2.72 Å.", "relaxation_is_a_rough_one_from_an_extended_curve_in": "DD-r²SCAN and HISS", "relaxation_energy_eV": {"HSE06": 0.19, "DD-r²SCAN": 0.25, "HISS": 0.25, "r²SCAN": 0.12}, "phonon_energy_meV": {"HSE06": 13, "DD-r²SCAN": 13, "HISS": 14, "r²SCAN": 12}, "Huang_Rhys_factor": {"HSE06": 15.0, "DD-r²SCAN": 20.0, "HISS": 18.0, "r²SCAN": 11.0}}, {"charge": 0, "net_spin_μB": 1, "structure_in_HSE06": "One Sc lies 0.36 Å from a 4-fold site of Si, with 4 Si at 2.62 to 2.67 Å.", "relaxation_energy_eV": {"HSE06": 0.23, "DD-r²SCAN": 0.21, "HISS": 0.21, "r²SCAN": 0.15}, "phonon_energy_meV": {"HSE06": 11, "DD-r²SCAN": 11, "HISS": 15, "r²SCAN": 10}, "Huang_Rhys_factor": {"HSE06": 20.0, "DD-r²SCAN": 19.0, "HISS": 14.0, "r²SCAN": 15.0}}], "electron_capture": {"reaction": "Sc_Si(+1) + e⁻ → Sc_Si(0)", "centre": "attractive", "energy_released_eV": {"HSE06": 1.18, "DD-r²SCAN": 1.19, "HISS": 1.37, "r²SCAN": 0.88}, "barrier_on_the_curves_eV": {"HSE06": "not found, as the level stops moving", "DD-r²SCAN": "not found, as the level stops moving", "HISS": "not found, as the level stops moving", "r²SCAN": "not found, as the level stops moving"}, "Marcus's_barrier_eV": {"HSE06": 1.13, "DD-r²SCAN": 0.99, "HISS": 1.38, "r²SCAN": 0.98}, "emitted_light_eV": {"HSE06": 0.95, "DD-r²SCAN": 0.98, "HISS": 1.16, "r²SCAN": 0.72}, "its_width_at_0_K_eV": {"HSE06": 0.07, "DD-r²SCAN": 0.07, "HISS": 0.06, "r²SCAN": 0.07}, "no_cross_section": "The curves give none."}, "hole_capture": {"reaction": "Sc_Si(0) + h⁺ → Sc_Si(+1)", "centre": "neutral", "energy_released_eV": {"HSE06": -0.04, "DD-r²SCAN": -0.04, "HISS": 0.05, "r²SCAN": -0.1}, "barrier_on_the_curves_eV": {"HSE06": 0.11, "DD-r²SCAN": 0.1, "HISS": 0.05, "r²SCAN": 0.11}, "Marcus's_barrier_eV": {"HSE06": 0.08, "DD-r²SCAN": 0.08, "HISS": 0.04, "r²SCAN": 0.11}, "absorbed_light_that_frees_the_carrier_eV": {"HSE06": 0.18, "DD-r²SCAN": 0.17, "HISS": 0.26, "r²SCAN": 0.05}, "direct_multiphonon_cross_section_at_300_K_cm²": {"HSE06": 1.6e-16, "DD-r²SCAN": 1.9e-16}, "its_range_among_the_hybrids_in_decades": 0.1, "in_HSE06": {"coupling_eV_per_u½Å": 0.014, "coupling_taken_at": "Sc_Si(+1)", "Sommerfeld_factor_at_300_K": 1.0, "coefficient_at_300_K_cm³_per_s": 2.5e-09, "cross_section_cm²": {"150 K": 5.8e-18, "450 K": 4.2e-16}, "its_activation_energy_near_300_K_eV": 0.08}}, "agreement_between_methods": {"the_level_lies": {"outside the gap": "HSE06, DD-r²SCAN and r²SCAN", "in the gap's lower half": "HISS"}, "the_electron's_capture_is": {"inverted": "HSE06, DD-r²SCAN, HISS and r²SCAN"}, "the_hole's_capture_is": {"not inverted": "HSE06, DD-r²SCAN, HISS and r²SCAN"}, "range_of_λ_among_the_hybrids_as_percent_of_its_mean": 11}, "atoms_in_HSE06": {"orbital_that_takes_the_carrier": "By Löwdin's projections at x = 0.5 and one k-point, which can make like atoms differ, it has 27% on Si2 (mostly p), 10% on Si1 (mostly p) and 9% on Sc1 (mostly d), and 15% on the half of the atoms that is furthest from the defect.", "bonds_and_near_distances_that_change_most_Å_from_+1_to_0": ["Si4–Sc1 2.716 → 2.616", "Si3–Sc1 2.716 → 2.617", "Si2–Sc1 2.594 → 2.671", "Si1–Si5 2.292 → 2.334", "Si7–Si4 2.368 → 2.334", "Si6–Si3 2.368 → 2.334"], "columns": "atom | place at x = 0, in Å from the defect's middle | move to x = 1, in Å | moments at x = 0 and 1, in μB", "nearest_atoms": ["Sc1 | 0.00 0.00 0.00 | -0.21 0.20 -0.53 | 0.00 0.19", "Si1 | 1.74 -1.74 0.83 | -0.30 0.30 -0.15 | 0.00 0.01", "Si2 | -1.74 1.74 0.83 | -0.01 0.01 0.18 | 0.00 0.34", "Si3 | 1.30 1.30 -1.99 | 0.13 0.11 -0.17 | 0.00 0.01", "Si4 | -1.30 -1.31 -1.99 | -0.11 -0.13 -0.18 | 0.00 0.01", "Si5 | 2.84 -2.84 -0.85 | -0.09 0.09 0.11 | 0.00 0.00", "Si6 | 2.69 0.02 -3.43 | 0.06 -0.02 -0.05 | 0.00 0.00", "Si7 | -0.02 -2.69 -3.43 | 0.03 -0.06 -0.05 | 0.00 0.00"]}, "curves_in_HSE06": {"columns": "x | Q in u½Å | the cell's energy in eV above its own minimum, of Sc_Si(+1) | of Sc_Si(0). Brackets mark a point that the curve leaves out, as one charge's electrons are changing their state there or before it, and a dash one that wasn't obtained.", "points": ["-1.71 | -9.46 | 2.563 | (2.780)", "-1.27 | -7.00 | 1.394 | (1.687)", "-0.87 | -4.79 | 0.623 | 0.962", "-0.50 | -2.75 | 0.188 | 0.541", "0.00 | 0.00 | 0.000 | 0.227", "0.17 | 0.92 | 0.015 | 0.165", "0.33 | 1.84 | 0.054 | 0.118", "0.50 | 2.76 | 0.102 | 0.077", "0.67 | 3.69 | 0.147 | 0.040", "0.83 | 4.61 | 0.179 | 0.012", "1.00 | 5.53 | 0.191 | 0.000", "1.50 | 8.28 | 0.256 | 0.145", "1.98 | 10.95 | 0.669 | 0.638", "2.41 | 13.34 | 1.367 | 1.399", "2.90 | 16.01 | (2.484) | 2.583"]}, "host_crystal": {"primitive_cell_Å": ["0.0000 2.7221 -2.7221", "-2.7221 -2.7221 0.0000", "0.0000 2.7221 2.7221"], "supercell_matrix": [[-3, -6, -3], [-3, 0, 3], [-3, 0, -3]], "nearest_image_Å": 16.3, "means_over_directions_in_HSE06": {"optical_permittivity": 11.22, "static_permittivity": 11.2}, "masses_of_one_band_and_valley_in_HSE06": {"electron": {"density_of_states": 0.32, "harmonic_mean": 0.26}, "hole": {"density_of_states": 0.57, "harmonic_mean": 0.22}}}, "notes_on_the_results": {"notes_with_values_in_HSE06_unless_they_name_another_method": ["This Sc_Si(+1) lies 0.24 eV above the lowest that was found at that charge, and so is metastable. The level between the two charges' lowest states is at 0.20 eV from the valence band's edge.", "At the other charge's structure Sc_Si(+1) has a lower electronic state than the one whose values are given: by 0.06 eV in HSE06 (net spin 2 μB).", "In HSE06, DD-r²SCAN and r²SCAN the level lies outside the gap, so one of the two charges would give up its carrier to a band.", "In HSE06, DD-r²SCAN, HISS and r²SCAN the level stops moving along the line before it reaches the conduction band. An excited state, which an extended curve may follow, or other motions could still take it there, so this doesn't show that electrons are captured slowly.", "In HSE06 an atom moves by over 0.6 Å, so one straight vibration describes the change only roughly.", "In DD-r²SCAN the curves leave out one or more points at or between the minima, from where the energy or slope breaks from their trend, so barriers beyond that are less sure.", "In HISS an atom ended over 0.25 Å from its start, so the values are for another structure than HSE06's."]}, "run_times": ["HSE06 relaxation and search for lower electronic states in our DFT code, 4 runs (216 atoms): 33 to 135 s each on one H200.", "HSE06 in our DFT code: both charges' relaxations, the points of both curves, and the searches for lower electronic states (216 atoms): 418 s on one H200.", "HSE06 relaxation of the perfect supercell, and band edges in the primitive cell, in our DFT code (216 atoms): 23 s on one H200.", "HSE06 electron–phonon couplings with the band edges in our DFT code (216 atoms): 85 s on one H200.", "DD-r²SCAN in our DFT code: both charges' relaxations, the points of both curves, and the searches for lower electronic states (216 atoms): 662 s on one H200.", "DD-r²SCAN relaxation of the perfect supercell, and band edges in the primitive cell, in our DFT code (216 atoms): 18 s on one H200.", "HISS in our DFT code: both charges' relaxations, the points of both curves, and the searches for lower electronic states (216 atoms): 461 s on one H200.", "HISS relaxation of the perfect supercell, and band edges in the primitive cell, in our DFT code (216 atoms): 29 s on one H100.", "r²SCAN in our DFT code: both charges' relaxations, the points of both curves, and the searches for lower electronic states (216 atoms): 2,185 s on 32 vCPUs (AMD EPYC).", "r²SCAN relaxation of the perfect supercell, and band edges in the primitive cell, in our DFT code (216 atoms): 31 s on 32 vCPUs (AMD EPYC)."]}